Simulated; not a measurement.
{"property": "core-level binding energies and their shifts (XPS)", "surface": "β-Si₃N₄(0001) with 6.0 NH₂ and 6.0 NH per nm²", "species": "HfF4 (hafnium tetrafluoride), adsorbed whole. Its Hf is bonded to 1 N of the surface. It accepts 2 hydrogen bonds.", "series": ["Core levels after adsorption of compounds of Hf on β-Si₃N₄(0001) with 6.0 NH₂ and 6.0 NH per nm², changing the ligands", "Core levels after adsorption of the compounds MF4 on β-Si₃N₄(0001) with 6.0 NH₂ and 6.0 NH per nm², changing the central atom M", "Core levels after adsorption of HfF4 on the metals, nitrides and oxides that meet in selective deposition, changing the surface"], "slab": "The slab was cut from the bulk crystal, with five atomic planes. Its lowest layers are held at the bulk's places, and their cut bonds are capped with H. Its top was annealed with the learned potential PET-MAD-S 1.6, and r²SCAN+rVV10 then chose among several forms. Here its cell has 45 Si, 69 N, 45 H, Hf and 4 F in all, on 1.50 nm², which makes 0.67 of the added species per nm². The crystal's own narrow channels run straight through the slab, to its held back.", "definition": "A binding energy is the energy that takes one electron out of that atom's core shell, with the other electrons relaxed and the nuclei held, as in the main line of an X-ray photoelectron spectrum (XPS). It counts from the clean face's vacuum level, with the substrate's own lines held where they are on the clean face, as spectra are aligned in practice. A measured spectrum counts from the sample's Fermi level, and so lies several eV lower, so it's the distances between the lines here, the substrate's included, that compare with one. A shift is this line less the other, so that a positive one is a higher binding energy. Its initial-state part is the change in the depth of the shell's Kohn–Sham level without a hole, and its final-state part is the rest, which is negative where the hole is better screened. Satellites, multiplets and vibrations are left out.", "method": "Plane-wave PAW DFT in VASP 6.6.1, in r²SCAN, HSE06 and PBEsol, all on that one structure, with a cutoff of 450 eV, real-space projectors, Gaussian smearing of 0.05 eV, the Γ point, and the Coulomb kernel cut off across the vacuum. The PAW files are Si_GW, N_GW, H, Hf_sv_GW and F. Each energy is the difference of two self-consistent total energies, with and without the hole (ΔSCF). The hole is spherical and has no spin, and the rest of the core is frozen. The runs have no spin. The electron leaves the slab. Our own classical correction turns the thin slab, with a hole in every cell, into a thick solid with one hole. It treats the hole as a charge in a layered dielectric (after Komsa and Pasquarello, Phys. Rev. Lett. 110, 095505, 2013), whose permittivity is the slab's own answer to a field in r²SCAN. With a hole the bands' fillings are held, with few or no empty bands, so VASP's warnings of too few bands and of their order are expected. The energy is minimised until a step gains under 3 meV, or for at most 16 steps (twice, if those still gain over 30), in PBEsol from the ground state's orbitals, and then in each other functional from the last one's. That aims at the state which grows out of the ground state, though where the hole pulls an empty level down, electrons can drift into it. Charges are Bader's, from critic2, and count the hole's own. They're only a rough guide to a shift, since a hole makes its atom's basin swell, and the border between two atoms of one element moves easily. So a species' gain of Bader electrons overstates what the hole draws from the slab, most of all where its atom is bonded to the surface. A bond here is a distance within about 0.4 Å of the sum of two covalent radii.", "scale": "The calculation gives only differences, so each functional is made to match one measured line of each element, which no shift depends on: Hf 4f7/2 at 14.2 eV from the Fermi level in hafnium (as given by the X-Ray Data Booklet), with HSE06 made to match r²SCAN on HfCl4 gas instead; F 1s at 694.31 eV in HF gas (as given by Beach, 1985); N 1s at 405.52 eV in NH3 gas (as given by Jana and Herbert, 2023); Si 2p3/2 at 107.1 eV in SiH4 gas (our estimate from the 107.3 eV that Ozaki et al., 2016 give for Si 2p, which we take for the doublet's centre). ", "known_errors": "Our lab check was on OH, water and small molecules on oxides, half of them on TiO₂. r²SCAN missed 14 measured shifts between two lines of one element in one sample by 0.30 eV on average, or 11% of their mean size (HSE06 by 0.31 eV and PBEsol by 0.29 eV), and by 1.1 at most, and had the right sign in 14 of the 14 of 0.2 eV or more. It missed 4 distances between lines of unlike elements by 0.34 eV on average, or 0.16% (HSE06 by 0.26 eV and PBEsol by 0.53 eV), and by 0.5 at most. That met our own marks. It had no case like this one, with such a species on this sort of substrate, so these values' errors may be larger. A transition metal's own line in a compound is less sure: r²SCAN missed 6 measured shifts of Ti, Cr, Fe and Co between gases by 0.45 eV on average, or 18% (HSE06 by 0.30 eV). The scale of Hf is set in a metallic crystal, and carries over to other materials less well. On such scales r²SCAN's binding energies of gases were off from measurements by -0.1 to +0.1 eV for Sn, -1.2 to -0.3 eV for Ti, -1.1 to -0.3 eV for Cr, +0.3 to +0.4 eV for Fe and +0.2 to +0.9 eV for Co (at most 0.3%), and no other element was tested. A distance between such a line and another element's has that error too, and shifts between like compounds should be surer. On the molecules by which we chose the PAW files, r²SCAN's shifts differed on average from those of all-electron PySCF, whose whole core relaxes, by 0.04 eV for Hf (2%; 3 molecules; 0.25 eV in the final-state part alone), 0.03 eV for F (3%; 8 molecules; 0.01 eV in the final-state part alone), 0.04 eV for N (1%; 8 molecules; 0.02 eV in the final-state part alone) and 0.18 eV for Si (7%; 6 molecules; 0.11 eV in the final-state part alone). In tests on a few insulators and semiconductors, a line moved by 0.03 eV on average and 0.16 at most with the holes twice as far apart, at the same coverage (21 holes, in PBEsol); by 0.03 eV on average and 0.10 at most with a thicker slab (9 holes, in PBEsol); by 0.01 eV on average and 0.08 at most with a finer k-mesh (15 holes, in PBEsol); by 0.03 eV on average and 0.13 at most with a cutoff of 600 eV and exact projectors (9 holes, in r²SCAN). Between our thin slabs of one compound, the distance of the substrate's own lines from each other varies by up to about 0.4 eV (0.7 in SrTiO₃). No shift of a surface species from a free molecule was checked against measurements, and such a one also has the error of the face's vacuum level. The lines are for this coverage, and include the field of the species in the other cells. In three PBEsol tests outside metals, a quarter of the coverage moved a line by 0.14 to 0.37 eV, or 14 to 27% of the species' change to the vacuum level. A line also depends on its structure: bonds 0.02 Å shorter moved one molecule's Hf 4f by 0.22 eV.", "substrate": {"about": "Its own lines are of a hole on one atom near the clean slab's middle, which is only 4 Å under its outermost atoms, moved by their initial-state shifts to the mean of that element's atoms there.", "binding_energy_eV": {"Si 2p3/2": {"r²SCAN": 104.67, "HSE06": 104.68, "PBEsol": 104.55}, "N 1s": {"r²SCAN": 400.42, "HSE06": 400.44, "PBEsol": 400.55}}, "standard_deviation_of_those_atoms'_levels_in_r²SCAN_eV": {"Si": 0.05, "N": 0.1}, "electronic_permittivity_in_the_slab's_middle_in_r²SCAN": 4.0, "change_of_the_vacuum_level_from_the_clean_face's_in_r²SCAN_eV": 1.08}, "lines": [{"line": "Hf 4f7/2", "atom": "Hf1", "which_is": "Hf in HfF4, bonded to 4 F, and to N of the surface", "atoms_like_it_with_itself": 1, "bond_lengths_ang": {"F": [1.89, 1.92, 1.95, 1.97], "surface N": [2.24]}, "height_over_the_clean_face's_outermost_heavy_atom_ang": 1.9, "doubt": "Its energy was slow to settle, probably as electrons drifted into a level that the hole pulls down. So every functional's value may include some or all of that transfer, and a measured line may be split, or lie higher. ", "binding_energy_eV": {"r²SCAN": 21.62, "HSE06": 21.66, "PBEsol": 21.21}, "shifts": [{"from": "free HfF4's Hf bonded to 4 F", "eV": {"r²SCAN": -3.59, "HSE06": -3.62, "PBEsol": -3.65}, "initial-state_part_in_r²SCAN_eV": -1.98, "final-state_part_in_r²SCAN_eV": -1.61}], "in_r²SCAN": {"bader_charge_without_and_with_the_hole_e": [2.69, 2.9], "species'_gain_of_bader_electrons_with_the_hole": 0.29, "correction_for_the_hole's_images_already_included_eV": 2.33}}, {"line": "F 1s", "atom": "F2", "which_is": "F in HfF4, bonded to Hf", "atoms_like_it_with_itself": 2, "bond_lengths_ang": {"Hf": [1.95]}, "hydrogen_bonds": ["accepted from N, 2.19 Å from the H"], "height_over_the_clean_face's_outermost_heavy_atom_ang": 1.6, "binding_energy_eV": {"r²SCAN": 688.81, "HSE06": 688.73, "PBEsol": 688.8}, "shifts": [{"from": "free HfF4's F bonded to Hf", "eV": {"r²SCAN": -3.79, "HSE06": -3.87, "PBEsol": -3.82}, "initial-state_part_in_r²SCAN_eV": -2.45, "final-state_part_in_r²SCAN_eV": -1.34}], "in_r²SCAN": {"bader_charge_without_and_with_the_hole_e": [-0.73, 0.03], "species'_gain_of_bader_electrons_with_the_hole": 0.11, "correction_for_the_hole's_images_already_included_eV": 2.33}}, {"line": "F 1s", "atom": "F3", "which_is": "F in HfF4, bonded to Hf", "atoms_like_it_with_itself": 2, "bond_lengths_ang": {"Hf": [1.89]}, "height_over_the_clean_face's_outermost_heavy_atom_ang": 3.5, "binding_energy_eV": {"r²SCAN": 689.62, "HSE06": 689.59, "PBEsol": 689.61}, "shifts": [{"from": "free HfF4's F bonded to Hf", "eV": {"r²SCAN": -2.97, "HSE06": -3.01, "PBEsol": -3.01}, "initial-state_part_in_r²SCAN_eV": -1.91, "final-state_part_in_r²SCAN_eV": -1.06}], "in_r²SCAN": {"bader_charge_without_and_with_the_hole_e": [-0.68, 0.07], "species'_gain_of_bader_electrons_with_the_hole": 0.15, "correction_for_the_hole's_images_already_included_eV": 2.54}}, {"line": "N 1s", "atom": "N4", "which_is": "surface N bonded to 2 H and Si, and to Hf of the species", "atoms_like_it_with_itself": 1, "bond_lengths_ang": {"H": [1.02, 1.02], "Si": [1.8], "species Hf": [2.24]}, "height_over_the_clean_face's_outermost_heavy_atom_ang": 0.0, "binding_energy_eV": {"r²SCAN": 403.23, "HSE06": 403.29, "PBEsol": 403.17}, "shifts": [{"from": "the substrate's own line", "eV": {"r²SCAN": 2.81, "HSE06": 2.86, "PBEsol": 2.62}, "initial-state_part_in_r²SCAN_eV": 2.01, "final-state_part_in_r²SCAN_eV": 0.8}], "in_r²SCAN": {"bader_charge_without_and_with_the_hole_e": [-1.61, -1.46], "correction_for_the_hole's_images_already_included_eV": 2.09}}], "agreement_of_the_functionals": {"shifts_whose_sign_they_agree_on": 4, "shifts_whose_sign_they_disagree_on": 0, "their_mean_span": "0.10 eV, or 3% of the shifts' mean size"}, "clean_face's_top_atoms'_binding_energies_in_r²SCAN_eV": ["N bonded to 2 H and Si, 0.0 Å deep: 402.16", "N bonded to H and 2 Si, 1.5 Å deep: 400.95", "N bonded to 3 Si, 1.2 Å deep: 400.59", "N bonded to 3 Si, 2.9 Å deep: 400.64"], "structure": {"about": "In Å, with z along the outward normal. The atoms with lines are numbered, and the rest of the species and the slab's nearest atoms follow.", "cell_ang": [[13.158, 0.0, 0.0], [-6.579, 11.395, 0.0], [0.0, 0.0, 22.0]], "atoms": ["Hf1 0.00 0.00 0.00", "F2 -1.92 -0.07 -0.31", "F3 0.03 -1.01 1.60", "N4 -0.07 -1.20 -1.89", "F 0.10 1.90 0.32", "F 1.91 -0.18 -0.43", "H -0.68 -2.02 -1.89", "H 0.87 -1.59 -2.01", "Si -0.50 -0.24 -3.35", "H -1.46 2.53 -1.00", "H -3.39 -1.06 -1.61", "H 2.60 -0.50 -2.51", "H 1.85 2.29 -1.03", "H -2.53 0.57 -2.65", "H 4.22 -0.35 -1.52", "H 0.91 -3.66 -2.73", "N 0.14 -3.56 -3.39", "N 0.15 1.33 -3.06", "N -2.19 -0.07 -3.36", "N -0.07 -1.09 -4.77", "N 2.53 0.01 -3.38", "N -1.92 2.68 -1.88", "N 2.31 2.51 -1.90", "N -4.32 -1.33 -1.87", "N 4.70 -1.17 -1.86", "Si 0.64 -2.68 -4.77", "Si 1.87 1.58 -3.27", "H -4.88 -1.53 -1.05", "H 3.29 2.70 -1.76"]}, "run_times": ["the ground state of a slab in VASP, in PBEsol and then r²SCAN and then HSE06, with its answer to a field (164 atoms): 2,085 s on 16 vCPUs (AMD EPYC).", "a core hole of a slab in VASP, in PBEsol and then r²SCAN and then HSE06, 4 runs (164 atoms): 800 to 1,341 s each on 16 vCPUs (AMD EPYC, Intel Xeon)."]}